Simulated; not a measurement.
{"formula": "Zr2Ru3Bi2", "space_group": "R3m", "property": "refractive index and optical absorption", "method": {"name": "r²SCAN with spin–orbit coupling, by independent particles, with the shift that would give HSE06's gap without the coupling, and without excitons, local fields or phonons", "program": "dft", "known_error": "In our tests it missed 15 measured gaps of compounds of Tl, Pb or Bi by 0.4 eV on average, mostly too low, and eight refractive indices were 4% too high."}, "notes": ["Each transition is smeared by 0.1 eV, which limits how well an onset is placed.", "The onsets share the error of HSE06's gap. In our tests on 13 compounds of Ru, Rh or Os without moments, to which it gave under 2.3 eV, HSE06's gap was always wider than the measured one, by 0.35 eV on average.", "The remaining notes are on the crystal's structure and ground state.", "Without spin–orbit coupling, the gap in r²SCAN of a compound of Pb, Bi or Po can be far wider than the real one, as it is in PbTe and Bi₂Te₃."], "caution": "Some of these results are doubtful; see the notes after them.", "structure": {"cell": {"a": 4.583, "c": 22.302}, "sites": [["Zr", "3a", 0, 0, 0], ["Zr", "3a", 0, 0, 0.4941], ["Ru", "3a", 0, 0, 0.1258], ["Ru", "3a", 0, 0, 0.619], ["Ru", "3a", 0, 0, 0.8737], ["Bi", "3a", 0, 0, 0.253], ["Bi", "3a", 0, 0, 0.7439]], "relaxed_in": "r²SCAN", "starting_structure": "a calculated one from the Open Quantum Materials Database"}, "values": {"refractive_index_at_long_wavelengths": 5.07, "electronic_permittivity": 25.7, "refractive_index_at_589_nm": 4.61, "refractive_index_at_589_nm_by_polarisation": {"across c": 4.71, "along c": 4.4}, "birefringence_at_long_wavelengths": 0.107, "birefringence_at_589_nm": 0.315, "abbe_number": null, "onset_of_direct_absorption_at_1_per_μm_eV": 0.78, "onset_above_band_gap_eV": 0.15, "onset_of_direct_absorption_at_10_per_μm_eV": 1.34, "direct_absorption_at_589_nm_per_μm": 49, "efficiency_of_an_ideal_solar_cell_0.5_μm_thick_by_direct_absorption_percent": 18.9}, "ground_state": {"method": "r²SCAN", "program": "dft", "energy_above_hull_meV_per_atom": 31, "magnetic_order": "none"}, "notes_on_the_results": {"notes": ["Every transition is moved up by 0.26 eV, which without the coupling would make the least direct gap 0.64 eV, as in HSE06. The coupling leaves r²SCAN's least direct gap as it is. It leaves r²SCAN's band gap as it is, so the band gap is taken as the 0.64 eV in HSE06.", "Some polarisation reaches 1 per μm at 0.73 eV, and at 0.93 eV all of them do, a spread of 0.20 eV. By axis, it is first reached at 0.73 eV across c and 0.93 eV along c.", "Up to 8 eV, the mean ε₂, smoothed by 0.1 eV, has peaks of 33 at 1.8 eV and 26 at 2.5 eV.", "Light of 589 nm lies above the direct gap, so the index there is the real part of a complex one, which we haven't tested and which can change fast with the wavelength. The mean index doesn't rise from 656 nm to 486, where it is 5.40 and 4.51, so it has no Abbe number.", "Sunlight (AM1.5G) offers 61.2 mA/cm² above the band gap of 0.63 eV, of which a film 500 nm thick on a mirror, with no reflection at its front, absorbs 57.0. With only the radiative loss of a perfect absorber with that gap, a film's efficiency would be 18.9%.", "Without the coupling, by the same functional and shift, absorption would reach 1 per μm at 0.75 eV, which is 0.11 eV above its band gap of 0.64 eV; the spread between polarisations would be 0.23 eV; at 589 nm the absorption would be 45 per μm and the index 4.40; a film's efficiency would be 19.1%.", "The coupling could be strong enough here to have inverted the bands, which this crystal's symmetry wouldn't show. If it has, this isn't an ordinary insulator's spectrum."]}, "run_times": {"this_property": ["r²SCAN single point (7 atoms, 64 k-points): 6 s on 4 vCPUs (AMD EPYC).", "HSE06 single point with band energies (7 atoms, 108 k-points, bands at 4 k-points): 34 s on 16 vCPUs (AMD EPYC).", "r²SCAN+SOC single point with band energies (7 atoms, 108 k-points, with a search for the band edges over many further k-points): 14 s on 16 vCPUs (Intel Xeon).", "r²SCAN+SOC ground state and band symmetries (7 atoms, 6×6×6 k-mesh): 35 s on 16 vCPUs (AMD EPYC).", "r²SCAN+SOC single point with independent-particle optics (7 atoms, 196 k-points, 12,544-point k-mesh for the optics, 206 bands): 15 min on 16 vCPUs (AMD EPYC).", "r²SCAN single point with independent-particle optics (7 atoms, 196 k-points, 12,544-point k-mesh for the optics, 103 bands): 2.1 min on 16 vCPUs (AMD EPYC).", "r²SCAN single point with independent-particle optics (7 atoms, 256 k-points, 103 bands, k·p interpolation between the k-points): 66 s on 4 vCPUs (AMD EPYC).", "Together these used 5.1 vCPU-hours."]}}